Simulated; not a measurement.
{"formula": "Cs7Fe4F15", "space_group": "P2_1/c", "property": "electric field gradients and quadrupole couplings", "method": {"name": "r²SCAN+U (U = 2.5 eV on Fe)", "program": "dft", "known_error": "In our tests on 74 crystals, none a known magnet or with a U, 83 quadrupole couplings lay typically 10% from the measured ones, but small ones can be far off, and in four salts with nearly degenerate d orbitals Fe's Mössbauer splittings were mostly 1.6 to 3 times too large."}, "notes": ["The gradients are for atoms at rest. Vzz is the tensor's principal value of largest size. A coupling is the size of eQVzz/h, for the isotope's tabulated quadrupole moment Q (Stone, IAEA, INDC(NDS)-0833, 2021). A site's number counts its element's sites in the structure's order.", "The gradients are those of the magnetic state, whose order, uneven filling of the orbitals or slight distortion can give a site a gradient or an asymmetry that the structure's symmetry forbids. Where it makes a site's atoms differ, the largest is given. An NQR line leaves out the hyperfine field of that order, which would split it.", "The remaining notes are on the crystal's structure and ground state.", "In our tests on five chlorides and bromides, the gap in r²SCAN with a U was up to 1.5 eV too narrow. We have tested no fluoride, whose gap may be several eV too narrow.", "r²SCAN+U can choose the wrong magnetic order, or give one to a crystal that really has none."], "caution": "The crystal's structure or ground state is in some doubt; see the notes after the results.", "values": {"sites": {"Cs1": {"Vzz_1e21_V_per_m2": 10.3, "asymmetry": 0.28, "Vzz_axis": "at 71° to its shortest bond (to F)", "isotope": "133Cs", "quadrupole_coupling_size_MHz": 0.853, "highest_NQR_line_MHz": 0.181}, "Cs2": {"Vzz_1e21_V_per_m2": 6.11, "asymmetry": 0.42, "Vzz_axis": "at 51° to its shortest bond (to F)", "isotope": "133Cs", "quadrupole_coupling_size_MHz": 0.506, "highest_NQR_line_MHz": 0.107}, "Cs3": {"Vzz_1e21_V_per_m2": 7.51, "asymmetry": 0.5, "Vzz_axis": "at 73° to its shortest bond (to F)", "isotope": "133Cs", "quadrupole_coupling_size_MHz": 0.623, "highest_NQR_line_MHz": 0.13}, "Cs4": {"Vzz_1e21_V_per_m2": -10.7, "asymmetry": 0.67, "Vzz_axis": "at 45° to its shortest bond (to F)", "isotope": "133Cs", "quadrupole_coupling_size_MHz": 0.891, "highest_NQR_line_MHz": 0.182}, "Fe1": {"Vzz_1e21_V_per_m2": 16.3, "asymmetry": 0.05}, "Fe2": {"Vzz_1e21_V_per_m2": 17.1, "asymmetry": 0.18}, "F1": {"Vzz_1e21_V_per_m2": 7.8, "asymmetry": 0.17}, "F2": {"Vzz_1e21_V_per_m2": -4.24, "asymmetry": 0.36}, "F3": {"Vzz_1e21_V_per_m2": 4.4, "asymmetry": 0.1}, "F4": {"Vzz_1e21_V_per_m2": 7.71, "asymmetry": 0.26}, "F5": {"Vzz_1e21_V_per_m2": -3.96, "asymmetry": 0.24}, "F6": {"Vzz_1e21_V_per_m2": -4.17, "asymmetry": 0.41}, "F7": {"Vzz_1e21_V_per_m2": 4.22, "asymmetry": 0.34}, "F8": {"Vzz_1e21_V_per_m2": 4.41, "asymmetry": 0.19}}}, "structure": {"cell": {"a": 7.822, "b": 11.065, "c": 11.89, "beta": 92.39}, "sites": [["Cs", "2a", 0, 0, 0], ["Cs", "4e", 0.1582, 0.1511, 0.3039], ["Cs", "4e", 0.3281, 0.0021, 0.6686], ["Cs", "4e", 0.4996, 0.1805, 0.0275], ["Fe", "4e", 0.0771, 0.6647, 0.929], ["Fe", "4e", 0.2634, 0.672, 0.7271], ["F", "2c", 0, 0, 0.5], ["F", "4e", 0.0248, 0.6031, 0.7546], ["F", "4e", 0.1499, 0.2366, 0.5598], ["F", "4e", 0.1706, 0.7362, 0.0825], ["F", "4e", 0.1739, 0.6834, 0.3351], ["F", "4e", 0.3105, 0.591, 0.8972], ["F", "4e", 0.3365, 0.5204, 0.6408], ["F", "4e", 0.4933, 0.7439, 0.726]], "relaxed_in": "r²SCAN+U (U = 2.5 eV on Fe)", "starting_structure": "a measured one from the Crystallography Open Database"}, "ground_state": {"method": "r²SCAN+U", "program": "dft", "energy_above_hull_meV_per_atom": 9, "magnetic_order": "antiferromagnetic"}, "notes_on_the_results": {"notes": ["The remaining notes are on the crystal's structure and ground state.", "The electrons with a U may settle in several states, and this is the lowest that a search found in this cell."]}, "run_times": {"this_property": ["r²SCAN+U single point with electric field gradients (52 atoms, 40 k-points, spin-polarised): 11 min on 16 vCPUs (Intel Xeon)."]}}